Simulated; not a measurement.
{"formula": "Cs3US4", "space_group": "P2/c", "property": "band gap", "method": {"name": "HSE06, without phonons or spin–orbit coupling", "program": "dft", "known_error": "We have no test on such magnets, and in our tests on four magnetic dioxides of actinides HSE06 missed the measured gap by 0.3 eV on average."}, "notes": ["HSE06's band edges were sought on its k-mesh, at points where the ground state's bands lie at or near their edges, and where its own levels pointed to a narrower gap. So a place that symmetry doesn't fix is usually taken from those bands, and is only rough.", "Spin–orbit coupling, which is left out, splits a partly filled f shell, and may change this gap markedly.", "Coordinates of k are in the reciprocal axes of the conventional cell.", "The remaining notes are on the crystal's structure and ground state.", "A partly filled 5f shell has several states in r²SCAN, and a calculation can end in one that is up to 0.1 eV per atom above the lowest, with another gap and another ranking of the magnetic orders.", "The ground state's moments on uranium are the spins alone, without the orbital moments that spin–orbit coupling brings. The real moments on uranium, and their order, may be quite different, or they may vanish.", "r²SCAN puts the filled 5f levels of uranium too high and the empty ones too low, so the real gap may be much wider than r²SCAN's.", "r²SCAN+rVV10 can choose the wrong magnetic order, or give one to a crystal that really has none."], "caution": "The crystal's structure or ground state is in some doubt; see the notes after the results.", "structure": {"cell": {"a": 8.395, "b": 9.422, "c": 7.362, "beta": 108.26}, "sites": [["Cs", "2e", 0, 0.1, 0.25], ["Cs", "2e", 0, 0.6131, 0.25], ["Cs", "2f", 0.5, 0.3951, 0.25], ["U", "2f", 0.5, 0.8915, 0.25], ["S", "4g", 0.2935, 0.2965, 0.563], ["S", "4g", 0.3292, 0.0945, 0.0067]], "relaxed_in": "r²SCAN+rVV10", "starting_structure": "a guess, made by putting other elements into another crystal's structure, and relaxing or resizing it with learned potentials"}, "values": {"band_gap_eV": 2.45, "gap_type": "indirect, but nearly direct", "valence_top_at": "near k = (0.24, 0.5, 0.27)", "conduction_bottom_at": "zone-boundary point k = (0.5, 0.5, 0)", "least_direct_gap_eV": 2.47, "least_direct_gap_at": "zone-boundary point k = (0.5, 0.5, 0)", "band_gap_with_spin_orbit_eV": null}, "ground_state": {"method": "r²SCAN+rVV10", "program": "dft", "energy_above_hull_meV_per_atom": 0, "band_gap_eV": 1.24, "band_gap_with_spin_orbit_eV": 1.0, "magnetic_order": "antiferromagnetic"}, "notes_on_the_results": {"notes": ["At their nearest, the two edges' k-points lie 0.26 Å⁻¹ apart.", "HSE06 with spin–orbit coupling isn't set up here for magnets. The change that the coupling makes in r²SCAN+rVV10 would leave a gap of 2.21 eV, but what it does to this partly filled shell there needn't hold in HSE06.", "The remaining notes are on the crystal's structure and ground state.", "Learned potentials relaxed some other structures of this formula and put them higher, and DFT didn't calculate them, so one may still be lower."]}, "run_times": {"this_property": ["HSE06 single point with band energies, 2 runs (16 atoms, 20 k-points, bands at 9 k-points, spin-polarised): 9.7 to 15 min each on 32 vCPUs (Intel Xeon).", "PBEsol+U single point, 2 runs (16 atoms, 6 k-points, spin-polarised): 36 to 50 s each on 4 vCPUs (Intel Xeon).", "PBEsol+U search for the lowest filling of the orbitals (16 atoms, 6 k-points, spin-polarised, light settings): 47 s on 4 vCPUs (Intel Xeon).", "Together these used 13 vCPU-hours."]}}